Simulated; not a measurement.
{"formula": "BaLaAl4", "space_group": "F-43m", "property": "plasma frequency and Fermi velocity", "method": {"name": "r²SCAN", "program": "The DFT code and BoltzTraP2 26.3.1", "known_error": "In our tests on 28 metals, its plasma frequencies missed the measured ones by 13% in the median and were mostly too high, most of all in the magnets Fe and FeSn, at 1.7 and 2.6 times the measured."}, "notes": ["BoltzTraP2 interpolated the bands from 56 irreducible k-points. The sums over the Fermi surface are at 300 K, without spin–orbit coupling. The plasma frequency is Drude's, unscreened. All electrons are taken to have one mean free path λ, which isn't calculated. Correlations that make electrons heavier are left out."], "structure": {"cell": {"a": 8.289}, "sites": [["Ba", "4a", 0, 0, 0], ["La", "4c", 0.25, 0.25, 0.25], ["Al", "16e", 0.6244, 0.6244, 0.6244]], "relaxed_in": "r²SCAN", "starting_structure": "a calculated one from the Alexandria database"}, "values": {"plasma_frequency_eV": 4.12, "rms_fermi_velocity_1e5_m_per_s": 5.87, "resistivity_times_mean_free_path_1e-16_ohm_m2": 18.2}, "ground_state": {"method": "r²SCAN", "program": "dft", "energy_above_hull_meV_per_atom": 56, "magnetic_order": "none"}, "notes_on_the_results": {"notes": ["On their own k-mesh, these sums have 0.45 states per eV and atom at the Fermi level."]}, "run_times": {"this_property": ["r²SCAN single point with band energies, 2 runs (6 atoms, 7×7×7 k-mesh): 8 s (bands at 29 k-points) and 10 s (bands at 56 k-points) on 4 vCPUs (AMD EPYC).", "r²SCAN single point with band energies (6 atoms, 7×7×7 k-mesh, bands at 320 k-points): 8 s on 16 vCPUs (AMD EPYC).", "BoltzTraP2, band interpolation and Boltzmann transport, 2 runs (6 atoms): 5 s (3 bands, 56 irreducible k-points) and 6 s (4 bands, 29 irreducible k-points) on 4 vCPUs (AMD EPYC).", "Together these used 4.1 vCPU-minutes."]}}